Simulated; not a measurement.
{"formula": "Sr2GaSnTe5", "space_group": "Cmc2_1", "property": "Mössbauer parameters", "of": {"nucleus": "119Sn"}, "method": {"name": "r²SCAN+rVV10", "program": "dft", "known_error": "In our tests its isomer shifts missed 27 measured ones by 0.12 mm/s on average, and its splittings were typically a quarter off, and too large for tin(II)."}, "notes": ["The parameters are for atoms at rest. Velocities are for the γ ray of 23.87 keV. The splitting has the sign of eQVzz, for the excited level's tabulated quadrupole moment Q of −132 mb (Stone, IAEA, INDC(NDS)-0833, 2021).", "The isomer shift is against CaSnO₃ or SnO₂, from the density at the nucleus by a straight line that is fitted to the measured shifts of 27 sites. How well it ranks similar crystals hasn't been tested.", "Spin–orbit coupling is left out, which can move the gradients at and beside Sn and Te. In our tests it moved some heavy elements' by next to nothing, and Bi's in Bi₂Se₃ by over half."], "structure": {"cell": {"a": 4.325, "b": 20.32, "c": 13.414}, "sites": [["Sr", "4a", 0, 0.1103, 0], ["Sr", "4a", 0, 0.1216, 0.3711], ["Ga", "4a", 0, 0.4349, 0.236], ["Sn", "4a", 0, 0.219, 0.6528], ["Te", "4a", 0, 0.0462, 0.6235], ["Te", "4a", 0, 0.278, 0.9974], ["Te", "4a", 0, 0.3131, 0.3129], ["Te", "4a", 0, 0.359, 0.6822], ["Te", "4a", 0, 0.499, 0.4028]], "relaxed_in": "r²SCAN+rVV10", "starting_structure": "a calculated one from the Alexandria database"}, "values": {"sites": {"Sn": {"isomer_shift_mm_per_s": 2.85, "quadrupole_splitting_mm_per_s": 0.31, "Vzz_1e21_V_per_m2": -3.57, "asymmetry": 0.57, "Vzz_axis": "towards a neighbouring Te"}}}, "ground_state": {"method": "r²SCAN+rVV10", "program": "dft", "energy_above_hull_meV_per_atom": 38, "magnetic_order": "none"}, "notes_on_the_results": {"notes": ["By Löwdin's projections, Sn's valence shell holds 1.68 s and 2.04 p electrons, of which the p orbital along the axis of Vzz holds 0.69 electrons, and the two across it 0.68 each on average. These counts move charge from anions to cations, so they compare only between sites with like neighbours, and to about 0.03 electron. In our tests an imbalance of under 0.2 electron followed the gradient poorly. In a few test crystals an s electron was worth about +3.6 mm/s of shift, and a p electron −0.4."]}, "run_times": {"this_property": ["r²SCAN+rVV10 single point with electric field gradients, 2 runs (18 atoms): 76 s (160 k-points) and 90 s (432 k-points) on 16 vCPUs (Intel Xeon).", "r²SCAN+rVV10 single point (18 atoms, 160 k-points): 1.9 min on 16 vCPUs (Intel Xeon).", "Together these used 74 vCPU-minutes."]}}